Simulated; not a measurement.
{"title": "Selective deposition: a molecule's loss from a full layer of BuSH [butanethiol] on bare Cu(100), by heat", "notation": "A star marks what is bound to the surface. Where an atom or a bond is called the face's, it may be the layer's.", "scope": "Only a few sorts of loss were searched, and “the by-product” is whatever leaves the layer. The molecule's going back as it came isn't among them. What a scission leaves on the metal wasn't followed further. No other isomer of what leaves was searched.", "series": [{"series": "Selective deposition: a molecule's loss from a layer of BuSH [butanethiol] on each surface, by heat", "what_changes": "the surface"}, {"series": "Selective deposition: a molecule's loss from a layer of each inhibitor on bare Cu(100), by heat", "what_changes": "the inhibitor"}], "method": {"slab": "The slab was cut from the bulk crystal, with 4 atomic layers. The lowest 2 are held at the bulk's places. It carries a layer of C₄H₉S from BuSH, held by S–Cu bonds (BuSH → C₄H₉S* + ½ H₂), with 6 in the cell, or 5.9 per nm². Learned potentials proposed that packing, and it's full by our own criterion. For each sort of loss up to three molecules were tried, from the half that the potential finds better held (or the nearest pairs, for a disulfide), and the easiest is given. A weaker one may go sooner, and the last ones later. For this record DFT relaxed all but the 32 held atoms of the slab's 148 (Cu₆₄C₂₄H₅₄S₆), in a periodic cell of 10.07 by 10.07 Å at 90° (1.01 nm²) that is 27.5 Å high.", "dft": "Plane-wave PAW DFT, with a cutoff of 510 eV (around which the plane waves fade out), a 2×2 mesh of k-points shifted from Γ by 0.5 and 0.5 of a step, Gaussian smearing of 0.2 eV and a dipole correction. Each gas is one molecule in a box, at the same cutoff. Structures were converged on r²SCAN+rVV10's own forces, to 0.03 eV/Å unless a doubt says otherwise, by our optimiser, in which a learned potential only chooses the next point. Each energy is then a single point with a search for lower electronic states, magnetic ones included. The values in optB88-vdW, rev-vdW-DF2 and RPBE are such single points on r²SCAN+rVV10's structures, and not those methods' own minima or saddles. RPBE has no dispersion term, so can put a state that dispersion binds, as it does a large adsorbed molecule, far too high.", "search_for_reactions": "The sorts of reaction were chosen by rule, from the molecule's groups and the face's sites. Each was searched with the potential PET-MAD (PET-MAD-S 1.6, learned from r²SCAN without spin), with D3(BJ) added, from many conformers at a few sites of each kind, by climbing from half-made bonds and by driving them. DFT followed the likeliest paths of the likeliest sorts, going by their tops and by how firmly their products are held. A product is its own path's unless its outcome says otherwise, and a lower one may lie at another site. A saddle has a negative curvature in DFT, and was followed down on both sides. No barrier was searched for between the layer and a path's own start. A lower path, or another reaction altogether, may exist.", "warnings": "The optimiser's points go through the program's interface for dynamics, which can warn of a trajectory's energy whenever the search jumps to an unrelated structure. A real change of electronic state at a given structure shows against its single point, and is then listed as a doubt.", "states": "All of these are r²SCAN+rVV10's, unless a key names another method. An atom's number is its place in the cell, and a bonded neighbour is any atom within about 1.3 times the sum of the covalent radii, which at a saddle can be a mere contact. Energies count from the surface before the step, with any arriving gas far away. An imaginary wavenumber is from DFT's curvature along a direction that the optimiser's model gave, so its size is a lower limit. Atoms' moments are Hirshfeld's. Where a molecule has no bound empty level, its LUMO is a state of its box. The dipole is the whole cell's, and is positive where its positive end is on top. Positions are those of the molecule and the atoms that hold it, with the vacuum along +z."}, "known_errors": ["This method's transition states missed our check against measurements: r²SCAN+rVV10 put 18 of 19, mostly of small molecules on silicon and metals, lower against the gas than experiments do, and was off by 0.38 eV on average (76% of their mean size, or 3.7 decades in a rate at 250 °C), and rev-vdW-DF2 by 0.30 eV (59%). A second check judged r²SCAN+rVV10's mean errors by pass marks that we fixed beforehand. Its measurements are mostly of small molecules, and its desorptions mostly of weakly bound ones, near 200 K. The 55 free-energy barriers to desorption from metals were 22% off, mostly too high, which passes, but is no better than guessing one value for all (rev-vdW-DF2 was 30% off, mostly too low, and misses). Without Au and Ag r²SCAN+rVV10's error is 32%, which would miss. The 31 on bare oxides and graphite were 18% off, which passes (rev-vdW-DF2 was 29% off, and misses). The 20 prefactors of desorption were 1.5 decades off, mostly too high, which only just passes, but is no better than guessing one value for all. The 16 free-energy barriers to a first reaction on metals were 26% off, mostly too low, which misses (rev-vdW-DF2 was 26% off, mostly too low, and misses). The 14 free-energy barriers to a layer's decomposition on metals were 51% off, mostly too high, which misses, and is no better than guessing one value for all (rev-vdW-DF2 was 50% off, and misses). The worst was four times too high, in a perfect layer that left its fragments no free site, and 3 more layers gave no value. The 10 chances that a precursor reacts at a collision were 4.2 decades off, too high in 8, which misses, and is no better than guessing one value for all (rev-vdW-DF2 was 4.0 decades off, too high in 8, and misses). About half of those references are our estimates from the dose that saturates a face, whereas the calculation is for its best site. The 12 chances that H₂ or CH₄ reacts at a collision with a metal were 1.6 decades off, too high in 12, which passes (rev-vdW-DF2 was 1.0 decades off, too high in 10, and passes). The 43 full layers' densities were 27% off, which misses. On metals the outcome was right for 42 of 43 molecules that react on heating, and 18 of 27 that leave whole, which misses. Another 5 of its slowest cases hadn't ended. No rate was checked for a precursor of Mo, Ru or Hf, on a native oxide, or for any precursor on a layer.", "Outside the rates, energies are electronic ones, extrapolated to no smearing, with no zero-point, thermal or entropy terms and no spin–orbit coupling. They hold for this slab and coverage, and the slab's size wasn't varied for this case.", "The layer is one small, perfect patch, and its neighbours' rearranging adds noise to every energy. A molecule beside a gap, a step or an earlier loss may go much sooner. One that has made further bonds to the face or to its neighbours, which this layer leaves out, may go much later.", "These are calculated steps on ideal slabs, and no forecast of whether or where a film grows, even where the methods agree. A rule that we built on such steps called 22 of 50 published cases of selective deposition rightly (44%), where always saying “no selectivity” gets 25."], "doubts": ["Some of these results are doubtful; see the notes after them."], "reactions": [{"sort": "loss of an alkene", "equation": "C₄H₉S* → C₄H₈ + SH*", "reacting_bonds": {"where_the_path's_search_began": "with a hydrogen going to an S atom bonded to one C and three Cu, for the first molecule that was tried", "bonds_to_form": ["H90–S83"], "bonds_to_break": ["S83–C82", "C81–H90"]}, "outcome": "Two saddles were found on the path.", "values": [{"quantity": "energy of the highest saddle, from the surface before it", "eV": {"r²SCAN+rVV10": 1.6, "optB88-vdW": 1.58, "rev-vdW-DF2": 1.56, "RPBE": 1.7}, "agreement": "The slab's 3 methods with dispersion agree on the sign, and span 0.04 eV, or 3% of r²SCAN+rVV10's value. RPBE, without dispersion, has the same sign as r²SCAN+rVV10."}, {"quantity": "reaction energy with all the products on the surface, from the surface before it", "eV": {"r²SCAN+rVV10": 1.08, "optB88-vdW": 1.04, "rev-vdW-DF2": 1.05, "RPBE": 0.71}, "agreement": "The slab's 3 methods with dispersion agree on the sign, and span 0.04 eV, or 4% of r²SCAN+rVV10's value. RPBE, without dispersion, has the same sign as r²SCAN+rVV10."}, {"quantity": "reaction energy with the by-product in the gas, from the surface before it", "eV": {"r²SCAN+rVV10": 1.21, "optB88-vdW": 1.19, "rev-vdW-DF2": 1.05, "RPBE": -0.54}, "agreement": "The slab's 3 methods with dispersion agree on the sign, and span 0.16 eV, or 13% of r²SCAN+rVV10's value. RPBE, without dispersion, has the opposite sign to r²SCAN+rVV10."}, {"quantity": "desorption energy of the by-product, which includes the surface's relaxation afterwards, with no barrier searched for", "eV": {"r²SCAN+rVV10": 0.13, "optB88-vdW": 0.15, "rev-vdW-DF2": 0.0, "RPBE": -1.25}, "agreement": "The slab's 3 methods with dispersion span 0.15 eV, or 115% of r²SCAN+rVV10's value. RPBE, without dispersion, has the opposite sign to r²SCAN+rVV10."}], "notes": ["Where two minima follow each other on the path, the saddle between them wasn't located. They can differ in conformation or in bonding."], "states": [{"state": "the path's start", "is": "a minimum", "energy_eV": 0.21, "lengths_Å": {"H90–S83": 2.96, "S83–C82": 1.86, "C81–H90": 1.1}}, {"state": "intermediate 1", "is": "a minimum", "energy_eV": 0.18, "lengths_Å": {"H90–S83": 2.92, "S83–C82": 1.86, "C81–H90": 1.09}}, {"state": "saddle 1", "is": "a saddle", "energy_eV": 0.92, "lengths_Å": {"H90–S83": 3.35, "S83–C82": 2.59, "C81–H90": 1.09}, "angles_deg": {"C82–S83–H90": 39, "C81–H90–S83": 76}, "imaginary_wavenumber_per_cm": 209, "bonded_neighbours_Å": {"C81": "H90 1.09, H89 1.10, C82 1.48, C80 1.54", "C82": "H91 1.08, H92 1.08, C81 1.48", "S83": "Cu62 2.21, Cu61 2.22, Cu58 2.35, Cu57 2.41", "H90": "C81 1.09"}, "bader_charges_e": {"C81": 0.08, "C82": -0.07, "S83": -0.67, "H90": -0.02}, "moments_muB": {"cell": 0.76, "C81": 0.03, "C82": 0.5, "S83": 0.0, "H90": 0.01}, "work_function_eV": 2.81, "dipole_e_Å": 0.98}, {"state": "intermediate 2", "is": "a minimum", "energy_eV": 0.71, "lengths_Å": {"H90–S83": 3.57, "S83–C82": 3.66, "C81–H90": 1.1}, "other_bonds_since_the_reactants": "Cu57–S83 formed"}, {"state": "intermediate 3", "is": "a minimum", "energy_eV": 0.73, "lengths_Å": {"H90–S83": 3.29, "S83–C82": 3.74, "C81–H90": 1.1}, "other_bonds_since_the_reactants": "Cu57–S83 formed"}, {"state": "saddle 2", "is": "a saddle", "energy_eV": 1.6, "lengths_Å": {"H90–S83": 1.62, "S83–C82": 3.67, "C81–H90": 1.34}, "angles_deg": {"C82–S83–H90": 17, "C81–H90–S83": 164}, "imaginary_wavenumber_per_cm": 1806, "bonded_neighbours_Å": {"C81": "H89 1.09, H90 1.34, C82 1.38, C80 1.52", "C82": "H92 1.08, H91 1.09, C81 1.38", "S83": "H90 1.62, Cu61 2.22, Cu62 2.23, Cu58 2.36, Cu57 2.40", "H90": "C81 1.34, S83 1.62"}, "bader_charges_e": {"C81": -0.09, "C82": -0.09, "S83": -0.68, "H90": 0.16}, "work_function_eV": 2.76, "dipole_e_Å": 1.01}, {"state": "the path's end", "is": "a minimum", "energy_eV": 1.08, "lengths_Å": {"H90–S83": 1.36, "S83–C82": 3.8, "C81–H90": 2.74}, "bonded_neighbours_Å": {"C81": "H89 1.09, C82 1.33, C80 1.50", "C82": "H92 1.08, H91 1.09, C81 1.33", "S83": "H90 1.36, Cu62 2.23, Cu61 2.26, Cu58 2.36, Cu57 2.45", "H90": "S83 1.36"}, "bader_charges_e": {"C81": -0.04, "C82": -0.07, "S83": -0.49, "H90": -0.01}, "work_function_eV": 2.53, "dipole_e_Å": 1.14}, {"state": "the surface after the step", "is": "a minimum", "lengths_Å": {"H90–S83": 1.35}, "bonded_neighbours_Å": {"S83": "H90 1.35, Cu62 2.28, Cu61 2.28", "H90": "S83 1.35"}, "bader_charges_e": {"S83": -0.42, "H90": -0.04}, "work_function_eV": 2.78, "dipole_e_Å": 1.0, "other_bonds_since_the_reactants": "Cu58–S83 parted"}, {"state": "the leaving gas", "is": "a molecule of C₄H₈", "bonded_neighbours_Å": {"C81": "H89 1.09, C82 1.33, C80 1.50", "C82": "H91 1.08, H92 1.08, C81 1.33"}, "bader_charges_e": {"C81": -0.03, "C82": -0.05}, "homo_lumo_gap_eV": {"r²SCAN+rVV10": 6.05}}], "positions_Å": {"saddle 2": "Cu57 0.03 5.03 11.39; Cu58 0.02 7.54 11.43; Cu61 2.57 5.01 11.33; Cu62 2.56 7.63 11.33; C79 3.20 6.21 17.58; C80 2.70 5.87 16.18; C81 3.35 6.64 15.04; C82 3.75 7.96 15.18; S83 1.50 6.31 12.79; H84 4.28 6.10 17.65; H85 2.96 7.24 17.85; H86 2.74 5.56 18.33; H87 1.62 6.02 16.15; H88 2.85 4.81 15.99; H89 3.97 6.05 14.36; H90 2.40 6.63 14.10; H91 4.27 8.46 14.37; H92 3.40 8.57 16.01", "the surface after the step": "Cu61 2.50 5.04 11.39; Cu62 2.50 7.60 11.40; S83 2.34 6.32 13.28; H90 3.63 6.30 13.70"}}, {"sort": "S–C scission", "equation": "C₄H₉S* → C₄H₉* + S*", "reacting_bonds": {"where_the_path's_search_began": "with the C brought to a Cu atom bonded to eight Cu and one S, for the first molecule that was tried", "bonds_to_break": ["S83–C82"], "pairs_that_the_search_drew_together": ["C82–Cu62"]}, "outcome": "One saddle was found on the path. DFT relaxed another start to a lower form of the product than the path's end, and that gives the reaction energy. This path wasn't joined to it.", "values": [{"quantity": "energy of the highest saddle, from the surface before it", "eV": {"r²SCAN+rVV10": 0.79, "optB88-vdW": 0.89, "rev-vdW-DF2": 0.89, "RPBE": 0.79}, "agreement": "The slab's 3 methods with dispersion agree on the sign, and span 0.10 eV, or 13% of r²SCAN+rVV10's value. RPBE, without dispersion, has the same sign as r²SCAN+rVV10."}, {"quantity": "reaction energy with all the products on the surface, from the surface before it", "eV": {"r²SCAN+rVV10": 0.3, "optB88-vdW": 0.5, "rev-vdW-DF2": 0.44, "RPBE": 0.71}, "agreement": "The slab's 3 methods with dispersion agree on the sign, and span 0.20 eV, or 67% of r²SCAN+rVV10's value. RPBE, without dispersion, has the same sign as r²SCAN+rVV10."}], "states": [{"state": "the saddle", "is": "a saddle", "energy_eV": 0.79, "lengths_Å": {"S83–C82": 2.59, "C82–Cu62": 3.67}, "imaginary_wavenumber_per_cm": 204, "bonded_neighbours_Å": {"Cu62": "S83 2.22, 8 Cu at 2.42 to 2.61", "C82": "H91 1.08, H92 1.08, C81 1.49", "S83": "Cu62 2.22, Cu61 2.22, Cu58 2.37, Cu57 2.41"}, "bader_charges_e": {"Cu62": 0.14, "C82": -0.07, "S83": -0.67}, "moments_muB": {"cell": 0.75, "Cu62": 0.0, "C82": 0.5, "S83": 0.0}, "work_function_eV": 2.75, "dipole_e_Å": 1.01}, {"state": "the products together on the surface", "bonded_neighbours_Å": {"Cu62": "C82 2.16, S83 2.26, Cu50 2.35, Cu63 2.45, Cu35 2.58, Cu58 2.64, Cu47 2.72, Cu61 2.76, Cu34 2.79", "C82": "H92 1.10, H91 1.10, C81 1.53, Cu62 2.16", "S83": "Cu61 2.18, Cu57 2.24, Cu62 2.26, Cu58 2.27"}, "bader_charges_e": {"Cu62": 0.3, "C82": -0.28, "S83": -0.73}, "work_function_eV": 2.93, "dipole_e_Å": 0.9}]}], "other_sorts_that_were_searched": [{"sort": "joining as a disulfide", "equation": "2 C₄H₉S* → (C₄H₉S)₂", "outcome": "The potential ranked it behind those above, so DFT didn't follow it."}], "rates": {"about": "Rates are by transition-state theory, from each named method's energies on r²SCAN+rVV10's structures, with a value for each temperature. The spread is the range of the methods' logarithms. rev-vdW-DF2 and optB88-vdW are close kin, so their agreement shows little. Gases are ideal, with their translation, rigid rotation, symmetry number and spin. Calculated vibrations are r²SCAN+rVV10's harmonic ones, of the whole molecule and of the surface's light atoms that it engages. A small imaginary one counts as real, and any under 50 cm⁻¹ is raised to that. Estimated vibrations come from a rule of ours, which turns a gas's rigid motions into soft vibrations and is fitted to calculated ones, so their prefactors are only typical ones. On 919 calculated states, most of them outside that fit, it misses the free energy's thermal part by 12% on average (about 13-fold in a rate at 280 °C), and by far more with bulky ligands, so it's shifted to match a like calculated state where there is one. Every site is taken to cover 0.2 nm², to match the calculated one, to ignore its neighbours and to trap each molecule that strikes it while it's empty. Desorption follows from that by detailed balance. “At once” marks a constant over kT/h, about 10¹³ s⁻¹, where this theory fails and no spread is given. A reaction's rate is how fast an unreacted site is converted for good, if that were its only reaction. A product can fall back until its by-product leaves, or until a further step uses it up, which is assumed to take a second. Only the time that a site spends unreacted is counted, so a rate can exceed that step's. A layer's group that leaves as a molecule counts as lost only once it's in the gas. Tunnelling, other conformers and a weakly bound molecule's free gliding are left out, so the spread isn't the whole error. These are single steps on an ideal face, and not rates of growth.", "celsius": [150, 250, 350, 450], "reactions": [{"equation": "C₄H₉S* → C₄H₈ + SH*", "vibrations": "estimated", "over_its_transition_state": {"log10_prefactor_per_second_at_250_C": 13.5, "arrhenius_activation_energy_eV_at_250_C": {"r²SCAN+rVV10": 1.51, "rev-vdW-DF2": 1.46, "optB88-vdW": 1.49}, "log10_rate_constant_per_second": {"r²SCAN+rVV10": [-4.5, -1.1, 1.2, 2.9], "rev-vdW-DF2": [-4.0, -0.6, 1.6, 3.3], "optB88-vdW": [-4.2, -0.8, 1.5, 3.1], "spread": [0.5, 0.5, 0.4, 0.4]}}, "log10_reverse_rate_constant_per_second": {"r²SCAN+rVV10": [7.3, 8.5, 9.3, 9.9], "rev-vdW-DF2": [7.5, 8.6, 9.4, 10.0], "optB88-vdW": [7.1, 8.3, 9.2, 9.8], "spread": [0.4, 0.3, 0.2, 0.2]}, "desorption_of_its_by_product": "at once", "log10_rate_per_site_per_second_if_it_were_the_only_reaction": {"r²SCAN+rVV10": [-4.5, -1.1, 1.2, 2.9], "rev-vdW-DF2": [-4.0, -0.6, 1.6, 3.3], "optB88-vdW": [-4.2, -0.8, 1.5, 3.1], "spread": [0.5, 0.5, 0.4, 0.4]}}, {"equation": "C₄H₉S* → C₄H₉* + S*", "note": "By r²SCAN+rVV10 at 150 °C its product mostly falls back, so its rate rests on the assumed further step, and would be higher if that is quicker, as when its parts move apart on the metal or one of them desorbs.", "vibrations": "calculated and estimated", "over_its_transition_state": {"log10_prefactor_per_second_at_250_C": 13.5, "arrhenius_activation_energy_eV_at_250_C": {"r²SCAN+rVV10": 0.75, "rev-vdW-DF2": 0.85, "optB88-vdW": 0.86}, "log10_rate_constant_per_second": {"r²SCAN+rVV10": [4.6, 6.3, 7.4, 8.3], "rev-vdW-DF2": [3.3, 5.3, 6.6, 7.6], "optB88-vdW": [3.3, 5.2, 6.6, 7.5], "spread": [1.3, 1.1, 0.8, 0.8]}}, "log10_reverse_rate_constant_per_second": {"r²SCAN+rVV10": [7.1, 8.3, 9.2, 9.8], "rev-vdW-DF2": [7.6, 8.7, 9.5, 10.1], "optB88-vdW": [8.2, 9.2, 9.9, 10.4], "spread": [1.1, 0.9, 0.7, 0.6]}, "log10_rate_of_first_reaching_its_product_per_site_per_second": {"r²SCAN+rVV10": [4.6, 6.3, 7.4, 8.3], "rev-vdW-DF2": [3.3, 5.3, 6.6, 7.6], "optB88-vdW": [3.3, 5.2, 6.6, 7.5], "spread": [1.3, 1.1, 0.8, 0.8]}, "log10_rate_per_site_per_second_if_it_were_the_only_reaction": {"r²SCAN+rVV10": [-2.5, -2.1, -1.7, -1.5], "rev-vdW-DF2": [-4.3, -3.5, -2.9, -2.5], "optB88-vdW": [-4.9, -4.0, -3.3, -2.9], "spread": [2.4, 1.9, 1.6, 1.4]}}]}, "notes_on_the_results": {"doubts": ["The layer is crowded, in that its weakest molecule gains 0.6 eV less than a lone one in r²SCAN+rVV10. Any one molecule's loss can relieve that, so a fast loss may only thin the layer.", "In C₄H₉S* → C₄H₉* + S* nothing was followed to the gas. Its products were reached by no joined path, and may still lie far above their lowest places. So the molecule may decompose nearly as fast as it crosses that top."]}, "run_times": ["r²SCAN+rVV10 relaxation, with the learned potential PET-MAD choosing the steps, 2 runs (136 to 148 atoms): 96 to 785 s each on 16 vCPUs (AMD EPYC, Intel Xeon).", "r²SCAN+rVV10 single point, with a search for lower electronic states, 21 runs (136 to 148 atoms): 404 to 2,622 s each on 16 vCPUs (AMD EPYC, Intel Xeon).", "search for the step's paths with the learned potential PET-MAD and D3(BJ), 3 runs (148 atoms): 2,269 to 4,865 s each on 32 vCPUs (AMD EPYC, Intel Xeon).", "r²SCAN+rVV10 search for saddles and their ends in the DFT code, with the learned potential PET-MAD choosing the steps, 4 runs (148 atoms): 2,362 to 28,023 s each on 16 vCPUs (Intel Xeon).", "rev-vdW-DF2 single point, with a search for lower electronic states, 2 runs (148 atoms): 439 to 664 s each on 16 vCPUs (Intel Xeon).", "optB88-vdW single point, with a search for lower electronic states, 2 runs (148 atoms): 340 to 518 s each on 16 vCPUs (AMD EPYC, Intel Xeon).", "RPBE single point, with a search for lower electronic states, 2 runs (148 atoms): 538 to 756 s each on 16 vCPUs (Intel Xeon).", "rev-vdW-DF2 single points on 2 structures in the DFT code, with a search for lower electronic states (148 atoms): 1,184 s on 16 vCPUs (Intel Xeon).", "optB88-vdW single points on 2 structures in the DFT code, with a search for lower electronic states (148 atoms): 1,249 s on 16 vCPUs (Intel Xeon).", "RPBE single points on 2 structures in the DFT code, with a search for lower electronic states (148 atoms): 884 s on 16 vCPUs (Intel Xeon).", "r²SCAN+rVV10 relaxation of a molecule in the DFT code, with the learned potential PET-MAD choosing the steps (12 atoms): 25 s on 8 vCPUs (AMD EPYC).", "r²SCAN+rVV10 single point of a molecule in the DFT code, with a search for lower electronic states (12 atoms): 78 s on 8 vCPUs (Intel Xeon).", "rev-vdW-DF2 single point of a molecule in the DFT code, with a search for lower electronic states (12 atoms): 26 s on 8 vCPUs (AMD EPYC).", "optB88-vdW single point of a molecule in the DFT code, with a search for lower electronic states (12 atoms): 24 s on 8 vCPUs (AMD EPYC).", "RPBE single point of a molecule in the DFT code, with a search for lower electronic states (12 atoms): 15 s on 8 vCPUs (AMD EPYC).", "rev-vdW-DF2 single points on 4 structures in the DFT code, with a search for lower electronic states (148 atoms): 1,625 s on 16 vCPUs (Intel Xeon).", "optB88-vdW single points on 4 structures in the DFT code, with a search for lower electronic states (148 atoms): 1,455 s on 16 vCPUs (Intel Xeon).", "RPBE single points on 4 structures in the DFT code, with a search for lower electronic states (148 atoms): 3,236 s on 16 vCPUs (Intel Xeon).", "r²SCAN+rVV10 force constants by finite differences in the DFT code, 2 runs (148 atoms): 1,776 to 1,980 s each on 16 vCPUs (Intel Xeon)."]}